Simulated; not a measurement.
{"formula": "K2B4O7", "space_group": "P-1", "property": "elastic stiffness", "method": {"name": "r²SCAN, from the stresses under strains of about 1% with the atoms relaxed, at 0 K", "program": "dft", "known_error": "In our tests of r²SCAN on semiconductors and insulators without moments, the bulk modulus was typically 6% from the measured one (167 crystals), and the shear modulus 4%, mostly too high (57)."}, "notes": ["The constants are the independent ones, in Voigt's notation, with x along a and y in the plane of a and b.", "The first three moduli are a polycrystal's, as Hill's means of Reuss's and Voigt's bounds, and they give the sound speeds and the Debye temperature. The hydrostatic bulk modulus is a single crystal's, in the limit of zero pressure. The minimum conductivity is Cahill's estimate of what vibrations alone would carry in the same solid fully disordered, at high temperature, and isn't the crystal's.", "An elastically stable crystal can still have unstable vibrations.", "The remaining notes are on the crystal's structure and ground state.", "The gap in r²SCAN is typically 20 to 30% too narrow, by our tests."], "values": {"bulk_modulus_GPa": 47.6, "shear_modulus_GPa": 24.8, "young_modulus_GPa": 63.3, "poisson_ratio": 0.28, "elastically_stable": true, "elastic_constants_GPa": {"C11": 80.1, "C12": 43.4, "C13": 26.5, "C22": 64.4, "C23": 14.7, "C33": 127, "C44": 25.1, "C55": 26.9, "C66": 25.0, "C14": -6.8, "C15": 3.0, "C16": -4.9, "C24": 3.4, "C25": 7.2, "C26": -0.7, "C34": -13.2, "C35": -10.4, "C36": 4.0, "C45": 4.9, "C46": 4.3, "C56": 0.3}, "density_g_per_cm3": 2.5, "hydrostatic_bulk_modulus_GPa": 46.2, "bulk_modulus_bounds_GPa": [46.2, 49.0], "shear_modulus_bounds_GPa": [21.6, 27.9], "universal_anisotropy_index": 1.5, "bulk_over_shear_modulus": 1.92, "young_moduli_along_x_y_z_GPa": [45.9, 38.0, 107], "linear_compressibilities_along_x_y_z_per_TPa": [5.04, 10.8, 5.76], "longitudinal_sound_speed_km_per_s": 5.68, "transverse_sound_speed_km_per_s": 3.15, "mean_sound_speed_km_per_s": 3.51, "debye_temperature_K": 457, "minimum_lattice_thermal_conductivity_W_per_m_K": 1.3}, "structure": {"cell": {"a": 6.5, "b": 9.599, "c": 10.398, "alpha": 89.38, "beta": 77.34, "gamma": 78.8}, "sites": [["K", "2i", 0.1293, 0.1254, 0.0414], ["K", "2i", 0.1628, 0.5226, 0.1275], ["K", "2i", 0.2474, 1.0035, 0.4053], ["K", "2i", 0.2897, 0.6268, 0.5027], ["B", "2i", 0.0492, 0.1536, 0.7313], ["B", "2i", 0.1684, 0.3006, 0.5461], ["B", "2i", 0.3094, 0.9104, 0.7295], ["B", "2i", 0.3141, 0.3128, 0.7484], ["B", "2i", 0.3672, 0.8084, 0.1577], ["B", "2i", 0.3756, 0.5556, 0.8126], ["B", "2i", 0.3841, 0.2986, 0.3148], ["B", "2i", 0.4437, 0.7775, 0.9059], ["O", "2i", 0.0124, 0.2292, 0.6093], ["O", "2i", 0.1523, 0.8693, 0.1822], ["O", "2i", 0.1555, 0.231, 0.8044], ["O", "2i", 0.1755, 0.0111, 0.677], ["O", "2i", 0.1807, 0.321, 0.4135], ["O", "2i", 0.2689, 0.4454, 0.8312], ["O", "2i", 0.3006, 0.9021, 0.8619], ["O", "2i", 0.3006, 0.3515, 0.6104], ["O", "2i", 0.3286, 0.6552, 0.9138], ["O", "2i", 0.3516, 0.2554, 0.19], ["O", "2i", 0.4557, 0.8148, 0.6395], ["O", "2i", 0.4601, 0.763, 0.2611], ["O", "2i", 0.4729, 0.4326, 0.3006], ["O", "2i", 0.4886, 0.8026, 0.0326]], "relaxed_in": "r²SCAN", "starting_structure": "a measured one from the Crystallography Open Database"}, "ground_state": {"method": "r²SCAN", "program": "dft", "energy_above_hull_meV_per_atom": 0, "magnetic_order": "none"}, "run_times": {"this_property": ["r²SCAN relaxation in a fixed cell for the elastic constants, 13 runs (52 atoms, 32 k-points): from 25 s (4 steps) to 68 s (6 steps) on 16 vCPUs, summing to 9.9 min."]}}